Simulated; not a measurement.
{"formula": "BaSr4Al5Sn", "space_group": "P-6m2", "property": "relaxed structure and formation energy", "method": {"name": "r²SCAN", "program": "dft", "known_error": "On alloys and other crystals with few anions or none in our tests, it missed measured formation enthalpies by 0.05 eV per atom and volumes by 1.5% on average. Its competing phases and elements may have used any of our builds. Put on one zero, their energies agreed within 0.13 meV per atom in nine of ten, but about one magnetic run in fifty ended in another state."}, "notes": ["A learned potential took the relaxation's first steps, and DFT finished it. No distortion of lower symmetry was looked for, except any that an order of spins or orbitals brings, so the crystal may be unstable against one.", "The values with spin–orbit coupling rest on a further run, with no atom moved. All the others leave it out.", "The hull is built from a list of measured and predicted phases of these elements, in the same method. Most of those were relaxed by a learned potential and then loosely by DFT, which in a few left the potential's cell as it was.", "The states at the Fermi level are averaged over about 0.1 eV.", "A label such as Sr1 counts that element's sites, in the structure's order.", "The formation energy is relative to bcc Ba, fcc Sr (ferromagnetic in r²SCAN, unlike the real metal; the moments lower that metal by about 8 meV per Sr atom), fcc Al and grey Sn.", "Our list of phases has no other structure of this formula, so none was compared.", "r²SCAN puts grey tin, the reference for Sn, about 0.1 eV per atom too far below white tin, the metal (against the real difference in Mehl et al., arXiv:2010.07168). So a metal's formation energy can be about 0.1 eV too high for each Sn atom, as our fit to measured intermetallics also finds, with a wide scatter. That changes its energy above the hull only where elemental Sn is a competing phase."], "values": {"formation_energy_eV_per_atom": -0.4, "energy_above_hull_meV_per_atom": 30, "cohesive_energy_eV_per_atom": 3.17, "band_gap_eV": 0.0, "states_at_fermi_level_per_eV_per_atom": 0.38, "unenhanced_sommerfeld_coefficient_mJ_per_K2_per_mol_of_atoms": 0.88, "density_g_per_cm3": 3.75, "volume_Å3_per_atom": 29.82, "magnetic_order": "none", "formation_energy_with_spin_orbit_eV_per_atom": -0.401, "band_gap_with_spin_orbit_eV": 0.0, "states_at_fermi_level_with_spin_orbit_per_eV_per_atom": 0.37, "dimensions_of_bonding": 3, "is_polar": false, "nearest_neighbours_Å": {"Al–Al": 2.71, "Ba–Sn": 3.39, "Sr–Al": 3.39}, "neighbours": {"Ba": "3 Sn at 3.39 Å, 2 Al at 3.44 Å and 6 Sr at 4.02 Å", "Sr1": "9 Al (3 at 3.39 and 6 at 3.49 Å), 1 Sn at 3.60 Å and 4 Sr (3 at 3.69 and 1 at 3.78 Å)", "Sr2": "6 Al (3 at 3.62 and 3 at 3.71 Å), 4 Sr (3 at 3.69 and 1 at 4.31 Å), 3 Ba at 4.02 Å and 3 Sn at 4.02 Å", "Al1": "3 Al at 2.71 Å, 6 Sr (3 at 3.39 and 3 at 3.62 Å) and 1 Ba at 3.44 Å", "Al2": "6 Al (2 at 2.71, 2 at 2.82 and 2 at 3.06 Å) and 6 Sr (4 at 3.49 and 2 at 3.71 Å) [icosahedron]", "Sn": "3 Ba at 3.39 Å and 8 Sr (2 at 3.60 and 6 at 4.02 Å)"}, "lowest_mixture_of_other_formulas": [{"formula": "Sr7Al10", "space_group": "R-3m", "share_of_atoms": 0.386, "formation_energy_eV_per_atom": -0.29, "structure_is_by_analogy": true}, {"formula": "SrAl2", "space_group": "Imma", "share_of_atoms": 0.341, "formation_energy_eV_per_atom": -0.3, "structure_is_from": "the Materials Project"}, {"formula": "BaSrSn", "space_group": "Pnma", "share_of_atoms": 0.273, "formation_energy_eV_per_atom": -0.791, "structure_is_by_analogy": true}], "energy_above_that_mixture_meV_per_atom": 30}, "structure": {"cell": {"a": 5.873, "c": 10.981}, "sites": [["Ba", "1a", 0, 0, 0], ["Sr", "2h", "1/3", "2/3", 0.328], ["Sr", "2i", "2/3", "1/3", 0.1964], ["Al", "2g", 0, 0, 0.3129], ["Al", "3k", 0.8265, 0.1735, 0.5], ["Sn", "1c", "1/3", "2/3", 0]], "relaxed_in": "r²SCAN", "before_relaxation": {"source": "a calculated one from the Open Quantum Materials Database", "space_group": "P-6m2", "cell": {"a": 5.903, "c": 10.882}, "sites": [["Ba", "1a", 0, 0, 0], ["Sr", "2h", "1/3", "2/3", 0.3288], ["Sr", "2i", "2/3", "1/3", 0.1985], ["Al", "2g", 0, 0, 0.3126], ["Al", "3k", 0.8246, 0.1754, 0.5], ["Sn", "1c", "1/3", "2/3", 0]]}}, "notes_on_the_results": {"notes": ["No moments survive from a start with parallel spins."]}, "run_times": {"relaxation_and_ground_state": ["The learned potential PET-MAD, first guess at the structure, which DFT may not use (11 atoms): 10 s on 4 vCPUs (Intel Xeon).", "r²SCAN single point, 4 runs (11 atoms): from 11 s (144 k-points, light settings) to 25 s (405 k-points) on 4 vCPUs (AMD EPYC), summing to 77 s.", "r²SCAN relaxation (11 atoms, 196 k-points, 5 steps): 11 s on 16 vCPUs (AMD EPYC).", "r²SCAN single point with band energies (11 atoms, 196 k-points, bands at 84 k-points): 14 s on 16 vCPUs (AMD EPYC).", "r²SCAN single point with density of states (11 atoms, 75 k-points, 600-point k-mesh for the density of states): 23 s on 4 vCPUs (AMD EPYC).", "r²SCAN+SOC single point with density of states (11 atoms, 75 k-points, 600-point k-mesh for the density of states): 25 s on 16 vCPUs (AMD EPYC).", "Together these used 21 vCPU-minutes."]}}